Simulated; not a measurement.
{"formula": "Sr8RhGa2", "space_group": "C2/m", "property": "relaxed structure and formation energy", "method": {"name": "r²SCAN", "program": "dft", "known_error": "On alloys and other crystals with few anions or none in our tests, it missed measured formation enthalpies by 0.05 eV per atom and volumes by 1.5% on average. Its competing phases and elements may have used any of our builds. Put on one zero, their energies agreed within 0.13 meV per atom in nine of ten, but about one magnetic run in fifty ended in another state."}, "notes": ["A learned potential took the relaxation's first steps, and DFT finished it. No distortion of lower symmetry was looked for, except any that an order of spins or orbitals brings, so the crystal may be unstable against one.", "The hull is built from a list of measured and predicted phases of these elements, in the same method. Most of those were relaxed by a learned potential and then loosely by DFT, which in a few left the potential's cell as it was.", "In our tests the cohesive energies of 22 transition metals missed by 0.4 eV per atom on average, and a compound carries its elements' errors in proportion.", "A label such as Sr1 counts that element's sites, in the structure's order.", "The formation energy is relative to fcc Sr (ferromagnetic in r²SCAN, unlike the real metal; the moments lower that metal by about 8 meV per Sr atom), fcc Rh and α-Ga.", "Our list of phases has no other structure of this formula, so none was compared.", "The calculation leaves out spin–orbit coupling, which is strong on Rh, and can change or remove the moments, and with them the order and any gap.", "r²SCAN can give a metal moments that are too large, or that the real one lacks, and can choose the wrong order."], "caution": "Some of these results are doubtful; see the notes after them.", "structure": {"cell": {"a": 19.743, "b": 5.629, "c": 7.601, "beta": 108.07}, "sites": [["Sr", "4i", 0.0921, 0, 0.4151], ["Sr", "4i", 0.1599, 0, 0.9558], ["Sr", "4i", 0.2909, 0, 0.6904], ["Sr", "4i", 0.4677, 0, 0.195], ["Rh", "2a", 0, 0, 0], ["Ga", "4i", 0.3164, 0, 0.291]], "relaxed_in": "r²SCAN", "before_relaxation": {"source": "a calculated one from the Alexandria database", "space_group": "C2/m", "cell": {"a": 19.797, "b": 5.665, "c": 7.579, "beta": 106.91}, "sites": [["Sr", "4i", 0.0915, 0, 0.4168], ["Sr", "4i", 0.1568, 0, 0.9571], ["Sr", "4i", 0.2897, 0, 0.6904], ["Sr", "4i", 0.4687, 0, 0.1984], ["Rh", "2a", 0, 0, 0], ["Ga", "4i", 0.3153, 0, 0.2852]]}}, "values": {"formation_energy_eV_per_atom": -0.196, "energy_above_hull_meV_per_atom": 88, "cohesive_energy_eV_per_atom": 2.51, "band_gap_eV": 0.0, "states_at_fermi_level_per_eV_per_atom": 0.25, "unenhanced_sommerfeld_coefficient_mJ_per_K2_per_mol_of_atoms": 0.6, "density_g_per_cm3": 3.9, "volume_Å3_per_atom": 36.5, "magnetic_order": "antiferromagnetic", "kind_of_order_is_decided_in_this_method": true, "net_moment_μB_per_formula_unit": 0.0, "dimensions_of_bonding": 3, "is_polar": false, "nearest_neighbours_Å": {"Sr–Rh": 3.12, "Sr–Ga": 3.23}, "neighbours": {"Sr1": "1 Rh at 3.12 Å, 2 Ga at 3.70 Å and 8 Sr at 3.77 to 4.22 Å", "Sr2": "1 Rh at 3.28 Å, 3 Ga (1 at 3.34 and 2 at 3.49 Å) and 7 Sr at 3.71 to 4.11 Å", "Sr3": "3 Ga (1 at 3.23 and 2 at 3.55 Å) and 8 Sr at 3.74 to 4.00 Å", "Sr4": "1 Ga at 3.29 Å, 2 Rh at 3.33 Å and 5 Sr (1 at 3.57, 2 at 3.71 and 2 at 3.77 Å)", "Rh": "8 Sr (2 at 3.12, 2 at 3.28 and 4 at 3.33 Å) [cube]", "Ga": "9 Sr at 3.23 to 3.70 Å"}, "lowest_mixture_of_other_formulas": [{"formula": "Sr", "share_of_atoms": 0.532}, {"formula": "SrRhGa", "space_group": "P4/nmm", "share_of_atoms": 0.273, "formation_energy_eV_per_atom": -0.699, "structure_is_from": "OQMD"}, {"formula": "Sr8Ga7", "space_group": "P2_13", "share_of_atoms": 0.195, "formation_energy_eV_per_atom": -0.481, "structure_is_from": "the Materials Project"}], "energy_above_that_mixture_meV_per_atom": 88}, "notes_on_the_results": {"notes": ["The states at the Fermi level are averaged over about 0.1 eV. Its bands overlap so little that this average may be what gives it most of them, so they and the Sommerfeld coefficient are only rough.", "It has no gap, as the valence and conduction bands overlap, by at least 0.07 eV."]}, "run_times": {"relaxation_and_ground_state": ["The learned potential PET-MAD, first guess at the structure, which DFT may not use (11 atoms): 11 s on 4 vCPUs (AMD EPYC).", "r²SCAN single point, 2 runs (11 atoms): 20 s (100 k-points, light settings) and 42 s (24 k-points, spin-polarised) on 4 vCPUs (Intel Xeon).", "r²SCAN single point, 11 runs (spin-polarised, light settings): from 16 s (11 atoms, 120 k-points) to 38 s (22 atoms, 60 k-points) on 16 vCPUs, summing to 5.1 min.", "r²SCAN relaxation, 4 runs (spin-polarised): from 39 s (11 atoms, 243 k-points, 2 steps) to 1.7 min (22 atoms, 140 k-points, 2 steps) on 16 vCPUs, summing to 5.5 min.", "r²SCAN single point with band energies, 2 runs (22 atoms, 140 k-points, spin-polarised): 2.7 min (bands at 53 k-points) and 4.0 min (bands at 184 k-points) on 16 vCPUs.", "Together these used 4.7 vCPU-hours."]}}